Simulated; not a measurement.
{"formula": "K2Li3I5", "space_group": "C2/m", "property": "Bader charges", "method": {"name": "r²SCAN+rVV10, with Bader's analysis of the density", "program": "our DFT code", "known_error": "In our tests on over 100 crystals, our DFT code's and VASP's mean charges of an element differed by 0.01 e in the median, and by about 0.3 e at most, in perchlorates, where our DFT code's match a calculation with all the electrons."}, "notes": ["A Bader charge is not an oxidation state: in a salt it's usually smaller, and in an alloy it also counts how the atoms share the space.", "Our own script averages the atoms' charges, and gives any maximum of the density on a bond between two like atoms of a non-metal or metalloid to those atoms.", "The values leave out spin–orbit coupling.", "The remaining notes are on the crystal's structure and ground state.", "The gap of a halide in r²SCAN+rVV10 is typically 25 to 35% too narrow, by our tests.", "With spin–orbit coupling a gap in r²SCAN+rVV10 is usually too narrow, so it needn't be nearer the real one than the gap without."], "structure": {"cell": {"a": 15.347, "b": 4.528, "c": 10.942, "beta": 117.75}, "sites": [["K", "4i", 0.1762, 0, 0.7418], ["Li", "2a", 0, 0, 0], ["Li", "4i", 0.4342, 0, 0.6938], ["I", "2d", 0, 0.5, 0.5], ["I", "4i", 0.1627, 0, 0.3024], ["I", "4i", 0.3924, 0, 0.0651]], "relaxed_in": "r²SCAN+rVV10", "starting_structure": "a calculated one from the Alexandria database"}, "values": {"mean_charges_e": {"K": 0.84, "Li": 0.9, "I": -0.87}, "mean_basin_volumes_Å3": {"K": 22.6, "Li": 4.2, "I": 55.7}}, "ground_state": {"method": "r²SCAN+rVV10", "program": "our DFT code", "energy_above_hull_meV_per_atom": 3, "magnetic_order": "none"}, "run_times": {"this_property": ["Our DFT code, r²SCAN+rVV10 single point with Bader charges (10 atoms, 108 k-points): 53 s on 4 vCPUs (Intel Xeon)."]}}